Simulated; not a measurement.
{"formula": "Rh4Sn3Si", "space_group": "Pm", "property": "relaxed structure and formation energy", "method": {"name": "r²SCAN", "program": "dft", "known_error": "On alloys and other crystals with few anions or none in our tests, it missed measured formation enthalpies by 0.05 eV per atom and volumes by 1.5% on average. Its competing phases and elements may have used any of our builds. Put on one zero, their energies agreed within 0.13 meV per atom in nine of ten, but about one magnetic run in fifty ended in another state."}, "notes": ["A learned potential took the relaxation's first steps, and DFT finished it. No distortion of lower symmetry was looked for, except any that an order of spins or orbitals brings, so the crystal may be unstable against one.", "The values with spin–orbit coupling rest on a further run, with no atom moved. All the others leave it out.", "The hull is built from a list of measured and predicted phases of these elements, in the same method. Most of those were relaxed by a learned potential and then loosely by DFT, which in a few left the potential's cell as it was.", "In our tests the cohesive energies of 22 transition metals missed by 0.4 eV per atom on average, and a compound carries its elements' errors in proportion.", "The states at the Fermi level are averaged over about 0.1 eV.", "A label such as Rh1 counts that element's sites, in the structure's order.", "The formation energy is relative to fcc Rh, grey Sn and diamond Si.", "Our list of phases has no other structure of this formula, so none was compared.", "r²SCAN puts grey tin, the reference for Sn, about 0.1 eV per atom too far below white tin, the metal (against the real difference in Mehl et al., arXiv:2010.07168). So a metal's formation energy can be about 0.1 eV too high for each Sn atom, as our fit to measured intermetallics also finds, with a wide scatter. That changes its energy above the hull only where elemental Sn is a competing phase."], "values": {"formation_energy_eV_per_atom": -0.518, "energy_above_hull_meV_per_atom": 77, "cohesive_energy_eV_per_atom": 5.04, "band_gap_eV": 0.0, "states_at_fermi_level_per_eV_per_atom": 0.38, "unenhanced_sommerfeld_coefficient_mJ_per_K2_per_mol_of_atoms": 0.9, "density_g_per_cm3": 9.37, "volume_Å3_per_atom": 17.62, "magnetic_order": "none", "formation_energy_with_spin_orbit_eV_per_atom": -0.513, "band_gap_with_spin_orbit_eV": 0.0, "states_at_fermi_level_with_spin_orbit_per_eV_per_atom": 0.39, "dimensions_of_bonding": 3, "is_polar": true, "nearest_neighbours_Å": {"Rh–Si": 2.41, "Rh–Sn": 2.57}, "neighbours": {"Rh1": "2 Si at 2.47 Å, 4 Sn (1 at 2.59, 1 at 2.65 and 2 at 2.75 Å) and 2 Rh at 2.74 and 3.11 Å", "Rh2": "2 Si at 2.53 Å, 4 Sn (1 at 2.60, 1 at 2.69 and 2 at 2.71 Å) and 4 Rh (1 at 2.74, 1 at 3.11 and 2 at 3.14 Å)", "Rh3": "5 Sn (2 at 2.57 and 3 at 2.68 Å), 1 Si at 2.57 Å and 2 Rh at 2.79 and 3.10 Å", "Rh4": "1 Si at 2.41 Å, 5 Sn (2 at 2.62, 2 at 2.66 and 1 at 2.88 Å) and 4 Rh (1 at 2.79, 1 at 3.10 and 2 at 3.14 Å)", "Sn1": "6 Rh at 2.65 to 2.69 Å and 2 Sn at 3.24 Å", "Sn2": "6 Rh at 2.57 to 2.62 Å [distorted trigonal prism]", "Sn3": "6 Rh at 2.68 to 2.88 Å and 2 Sn at 3.24 Å", "Si": "6 Rh at 2.41 to 2.57 Å [distorted trigonal prism]"}, "shortest_distances_of_other_pairs_Å": {"Sn–Si": 3.29, "Si–Si": 3.72}, "lowest_mixture_of_other_formulas": [{"formula": "RhSn", "space_group": "Pnma", "share_of_atoms": 0.5, "formation_energy_eV_per_atom": -0.488, "structure_is_by_analogy": true}, {"formula": "Rh2SnSi", "space_group": "Pmmn", "share_of_atoms": 0.5, "formation_energy_eV_per_atom": -0.702, "structure_is_from": "OQMD"}], "energy_above_that_mixture_meV_per_atom": 77}, "structure": {"cell": {"a": 5.804, "b": 3.718, "c": 6.532, "beta": 90.37}, "sites": [["Rh", "1a", 0, 0, 0], ["Rh", "1a", 0.4681, 0, 0.9427], ["Rh", "1b", 0.0044, 0.5, 0.4767], ["Rh", "1b", 0.4778, 0.5, 0.5547], ["Sn", "1a", 0.284, 0, 0.32], ["Sn", "1a", 0.7768, 0, 0.6552], ["Sn", "1b", 0.7035, 0.5, 0.1631], ["Si", "1b", 0.2018, 0.5, 0.8294]], "relaxed_in": "r²SCAN", "before_relaxation": {"source": "a calculated one from the Open Quantum Materials Database", "space_group": "Pm", "cell": {"a": 5.912, "b": 3.642, "c": 6.651, "beta": 90.4}, "sites": [["Rh", "1a", 0, 0, 0], ["Rh", "1a", 0.4648, 0, 0.932], ["Rh", "1b", 0.003, 0.5, 0.46], ["Rh", "1b", 0.4778, 0.5, 0.551], ["Sn", "1a", 0.2888, 0, 0.3099], ["Sn", "1a", 0.7834, 0, 0.6568], ["Sn", "1b", 0.6987, 0.5, 0.1591], ["Si", "1b", 0.1948, 0.5, 0.8151]]}}, "notes_on_the_results": {"notes": ["The RhSn in the mixture lies 27 meV per atom below a measured form, which is in space group P2_13 (COD 1538742).", "No lower state came from starting with parallel spins."]}, "run_times": {"relaxation_and_ground_state": ["The learned potential PET-MAD, first guess at the structure, which DFT may not use (8 atoms): 17 s on 4 vCPUs (Intel Xeon).", "r²SCAN single point, 4 runs (8 atoms): from 13 s (216 k-points, light settings) to 28 s (216 k-points, spin-polarised, light settings) on 4 vCPUs, summing to 80 s.", "r²SCAN single point (8 atoms, 616 k-points): 12 s on 16 vCPUs (AMD EPYC).", "r²SCAN relaxation (8 atoms, 280 k-points, 7 steps): 14 s on 16 vCPUs (AMD EPYC).", "r²SCAN single point with band energies (8 atoms, 320 k-points, bands at 435 k-points): 17 s on 16 vCPUs (AMD EPYC).", "r²SCAN single point with density of states (8 atoms, 144 k-points, 1,152-point k-mesh for the density of states): 16 s on 16 vCPUs (AMD EPYC).", "r²SCAN+SOC single point with density of states (8 atoms, 144 k-points, 1,152-point k-mesh for the density of states): 49 s on 16 vCPUs (AMD EPYC).", "Together these used 35 vCPU-minutes."]}}